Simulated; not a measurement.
{"formula": "LaO2", "space_group": "P-1", "property": "Bader charges", "method": {"name": "r²SCAN, with Bader's analysis of the density", "program": "our DFT code", "known_error": "In our tests on over 100 crystals, our DFT code's and VASP's mean charges of an element differed by 0.01 e in the median, and by about 0.3 e at most, in perchlorates, where our DFT code's match a calculation with all the electrons."}, "notes": ["Sites are numbered by element in the order of the structure's list, and are given only where an element's atoms differ by 0.05 e or more.", "A Bader charge is not an oxidation state: in a salt it's usually smaller, and in an alloy it also counts how the atoms share the space.", "Our own script averages the atoms' charges, and gives any maximum of the density on a bond between two like atoms of a non-metal or metalloid to those atoms.", "The remaining notes are on the crystal's structure and ground state.", "Where the moments lie on non-metals, the gap in r²SCAN can be far narrower than a hybrid functional's.", "r²SCAN can choose the wrong magnetic order, or give one to a crystal that really has none."], "caution": "The crystal's structure or ground state is in some doubt; see the notes after the results.", "structure": {"cell": {"a": 3.952, "b": 6.009, "c": 7.028, "alpha": 67.08, "beta": 74.56, "gamma": 88.49}, "sites": [["La", "1a", 0, 0, 0], ["La", "2i", 0.3592, 0.4173, 0.2987], ["O", "2i", 0.1306, 0.96, 0.5447], ["O", "2i", 0.159, 0.3787, 0.6793], ["O", "2i", 0.4868, 0.2302, 0.0439]], "relaxed_in": "r²SCAN", "starting_structure": "a calculated one from the Alexandria database"}, "values": {"mean_charges_e": {"La": 2.12, "O": -1.06}, "charges_of_unlike_sites_e": {"O1": -0.43, "O2": -1.37, "O3": -1.39}, "mean_basin_volumes_Å3": {"La": 19.2, "O": 15.0}}, "ground_state": {"method": "r²SCAN", "program": "our DFT code", "energy_above_hull_meV_per_atom": 70, "magnetic_order": "ferromagnetic", "kind_of_order_is_decided_in_this_method": false}, "notes_on_the_results": {"notes": ["The remaining notes are on the crystal's structure and ground state.", "The crystal lies 70 meV per atom above another structure of this formula, one built by analogy with a form of NdO₂, in space group C2/m.", "The magnetic order is undecided, since the lowest states are too close to rank with confidence.", "The gap depends on the order: in r²SCAN and on the same k-points, another state, with opposed spins and no net moment, has a gap that is 0.08 eV wider."]}, "run_times": {"this_property": ["Our DFT code, r²SCAN single point with Bader charges (9 atoms, 324 k-points, spin-polarised): 31 s on 16 vCPUs (AMD EPYC)."]}}